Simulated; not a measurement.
{"formula": "SrYO(BO3)", "space_group": "Pnma", "property": "electric field gradients and quadrupole couplings", "method": {"name": "r²SCAN", "program": "dft", "known_error": "In our tests on 74 crystals, 83 quadrupole couplings of various elements lay typically 10% from the measured ones, and within 25% four times in five, though small ones can be far off."}, "notes": ["The gradients are for atoms at rest. Vzz is the tensor's principal value of largest size. A coupling is the size of eQVzz/h, for the isotope's tabulated quadrupole moment Q (Stone, IAEA, INDC(NDS)-0833, 2021). A site's number counts its element's sites in the structure's order.", "The remaining notes are on the crystal's structure and ground state.", "The gap in r²SCAN is typically 20 to 30% too narrow, by our tests."], "caution": "Some of these results are doubtful; see the notes after them.", "values": {"sites": {"Sr": {"Vzz_1e21_V_per_m2": -8.89, "asymmetry": 0.36, "isotope": "87Sr", "quadrupole_coupling_size_MHz": 65.5, "highest_NQR_line_MHz": 10.8}, "Y": {"Vzz_1e21_V_per_m2": 11.4, "asymmetry": 0.16}, "B": {"Vzz_1e21_V_per_m2": 2.71, "asymmetry": 0.02, "Vzz_axis": "along b", "isotope": "11B", "quadrupole_coupling_size_MHz": 2.66, "highest_NQR_line_MHz": 1.33}, "O1": {"Vzz_1e21_V_per_m2": -1.09, "asymmetry": 0.57, "isotope": "17O", "quadrupole_coupling_size_MHz": 0.673, "highest_NQR_line_MHz": 0.191}, "O2": {"Vzz_1e21_V_per_m2": 4.8, "asymmetry": 0.67, "isotope": "17O", "quadrupole_coupling_size_MHz": 2.97, "highest_NQR_line_MHz": 0.829}, "O3": {"Vzz_1e21_V_per_m2": -7.13, "asymmetry": 0.41, "isotope": "17O", "quadrupole_coupling_size_MHz": 4.41, "highest_NQR_line_MHz": 1.28}, "O4": {"Vzz_1e21_V_per_m2": -5.92, "asymmetry": 0.82, "isotope": "17O", "quadrupole_coupling_size_MHz": 3.66, "highest_NQR_line_MHz": 0.998}}}, "structure": {"cell": {"a": 10.925, "b": 3.643, "c": 9.628}, "sites": [["Sr", "4c", 0.0843, 0.25, 0.1561], ["Y", "4c", 0.1097, 0.25, 0.5828], ["B", "4c", 0.2059, 0.25, 0.8645], ["O", "4c", 0.0019, 0.25, 0.3855], ["O", "4c", 0.0786, 0.25, 0.8605], ["O", "4c", 0.2655, 0.25, 0.9907], ["O", "4c", 0.2701, 0.25, 0.7406]], "relaxed_in": "r²SCAN", "starting_structure": "a guess, made by putting other elements into another crystal's structure, and relaxing or resizing it with learned potentials"}, "ground_state": {"method": "r²SCAN", "program": "dft", "energy_above_hull_meV_per_atom": 0, "magnetic_order": "none"}, "notes_on_the_results": {"notes": ["By Löwdin's projections, B's p orbital along the axis of Vzz holds 0.54 electrons, and the two across it 0.65 each on average. These counts move charge from anions to cations, so they compare only between sites with like neighbours, and to about 0.03 electron. In our tests an imbalance of under 0.2 electron followed the gradient poorly.", "Where the asymmetry is near 1, Vzz's sign and axis say little."]}, "run_times": {"this_property": ["r²SCAN single point with electric field gradients (28 atoms, 96 k-points): 11 s on 16 vCPUs (AMD EPYC).", "r²SCAN single point (28 atoms, 96 k-points): 13 s on 16 vCPUs (AMD EPYC).", "Together these used 6.4 vCPU-minutes."]}}